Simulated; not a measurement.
{"formula": "C5H6AgN3O2", "space_group": "Fdd2", "property": "relaxed structure and formation energy", "method": {"name": "r²SCAN+rVV10", "program": "dft", "known_error": "On molecular and organic crystals with hydrogen in our tests, none with a Hubbard U, it put 14 formation energies 0.1 eV per atom below their measured enthalpies, and made volumes 5% too small, on average. Its competing phases and elements may have used any of our builds. Put on one zero, their energies agreed within 0.13 meV per atom in nine of ten, but about one magnetic run in fifty ended in another state."}, "notes": ["The hull is built from a list of measured and predicted phases of these elements, in the same method. Most of those were relaxed by a learned potential and then loosely by DFT, which in a few left the potential's cell as it was.", "In our tests the cohesive energies of 22 transition metals missed by 0.4 eV per atom on average, and a compound carries its elements' errors in proportion.", "The formation energy leaves out zero-point energy, which matters with so much hydrogen.", "An organic compound can lie far above the hull and still keep, since its bonds change only over high barriers.", "The groups are judged by their atoms' distances, and leave out bonds to metals.", "A label such as C1 counts that element's sites, in the structure's order.", "The formation energy is relative to fcc Ag, graphite, O₂ molecules, N₂ molecules and H₂ molecules.", "Our list of phases has no other structure of this formula, so none was compared.", "r²SCAN+rVV10 puts Cu's and Ag's filled d levels too high, so such a compound's gap is typically 0.6 to 1.1 eV too narrow, and can close."], "values": {"formation_energy_eV_per_atom": -0.077, "energy_above_hull_meV_per_atom": 398, "cohesive_energy_eV_per_atom": 4.54, "band_gap_eV": 1.8, "gap_is_direct": true, "least_direct_gap_eV": 1.8, "density_g_per_cm3": 2.22, "volume_Å3_per_atom": 10.89, "magnetic_order": "none", "covalent_groups_of_non_metals_per_formula_unit": {"C5H6N3O2": 1}, "dimensions_of_bonding": 2, "is_polar": true, "nearest_neighbours_Å": {"C–H": 1.09, "C–N": 1.16, "C–O": 1.25, "O–N": 1.25, "Ag–N": 2.07}, "neighbours": {"Ag": "2 N at 2.07 and 2.17 Å (163° apart) and 2 O at 2.54 and 2.65 Å [AgN₂O₂, with angles of 71 to 163°; 1 more O at 3.03 Å]", "C1 and C4": "3 H at 1.09 Å and 1 N at 1.46 Å", "C2": "1 O at 1.25 Å, 1 N at 1.34 Å and 1 C at 1.48 Å", "C3": "1 N at 1.35 Å and 2 C at 1.40 and 1.48 Å", "C5": "1 N at 1.16 Å and 1 C at 1.40 Å (N–C–C 177°)", "O1": "1 C at 1.25 Å and 2 Ag at 2.54 and 2.65 Å", "O2": "1 N at 1.25 Å", "N1": "1 O at 1.25 Å, 1 C at 1.35 Å (O–N–C 120°) and 1 Ag at 2.17 Å", "N2": "1 C at 1.16 Å and 1 Ag at 2.07 Å (C–N–Ag 175°)", "N3": "3 C (1 at 1.34 and 2 at 1.46 Å)", "H1, H2, H3, H4, H5 and H6": "1 C at 1.09 Å"}, "shortest_distances_of_other_pairs_Å": {"Ag–Ag": 3.56}, "lowest_mixture_of_other_formulas": [{"formula": "NH4CH2O2N", "space_group": "Ibam", "share_of_atoms": 0.647, "formation_energy_eV_per_atom": -0.731, "structure_is_from": "the Materials Project"}, {"formula": "C", "share_of_atoms": 0.235}, {"formula": "N2", "space_group": "P4_2/mnm", "share_of_atoms": 0.059, "formation_energy_eV_per_atom": -0.047, "structure_is_from": "the Materials Project"}, {"formula": "Ag", "share_of_atoms": 0.059}], "energy_above_that_mixture_meV_per_atom": 398}, "measured": ["The calculation began from the structure of COD 4316905 (doi:10.1021/ic100830x).", "Measured: volume 11.51 Å³/atom (120 K, diffraction)."], "structure": {"cell": {"a": 28.34, "b": 29.376, "c": 3.558}, "sites": [["Ag", "16b", 0.0045, 0.1263, -0.0015], ["C", "16b", 0.0633, 0.2353, 0.1324], ["C", "16b", 0.0665, 0.3131, 0.9343], ["C", "16b", 0.0926, 0.3548, 0.8315], ["C", "16b", 0.1122, 0.0149, 0.6066], ["C", "16b", 0.1113, 0.1132, 0.7018], ["O", "16b", 0.0227, 0.3151, 0.9764], ["O", "16b", 0.0875, 0.4251, 0.5844], ["N", "16b", 0.0679, 0.388, 0.6582], ["N", "16b", 0.0736, 0.1197, 0.8148], ["N", "16b", 0.0901, 0.274, 0.9911], ["H", "16b", 0.0375, 0.2468, 0.3375], ["H", "16b", 0.0441, 0.2183, 0.9051], ["H", "16b", 0.0877, 0.211, 0.2582], ["H", "16b", 0.0865, 0.0151, 0.8348], ["H", "16b", 0.1021, 0.0398, 0.3959], ["H", "16b", 0.1116, 0.4811, -0.0203]], "relaxed_in": "r²SCAN+rVV10", "before_relaxation": {"source": "a measured one from the Crystallography Open Database", "space_group": "Fdd2", "cell": {"a": 28.708, "b": 29.606, "c": 3.683}, "sites": [["Ag", "16b", 0.0064, 0.1256, 0], ["C", "16b", 0.0634, 0.2371, 0.1185], ["C", "16b", 0.0652, 0.3151, 0.9331], ["C", "16b", 0.0907, 0.357, 0.8334], ["C", "16b", 0.1134, 0.0185, 0.5998], ["C", "16b", 0.1132, 0.1163, 0.7045], ["O", "16b", 0.0222, 0.3169, 0.9776], ["O", "16b", 0.0863, 0.4265, 0.5955], ["N", "16b", 0.0664, 0.3889, 0.6632], ["N", "16b", 0.0765, 0.1226, 0.8135], ["N", "16b", 0.0891, 0.2766, 0.9812], ["H", "16b", 0.0409, 0.2469, 0.3019], ["H", "16b", 0.047, 0.2224, 0.9174], ["H", "16b", 0.0854, 0.2157, 0.2277], ["H", "16b", 0.0914, 0.0222, 0.8007], ["H", "16b", 0.106, 0.0401, 0.4072], ["H", "16b", 0.1112, 0.4877, 0.0038]]}}, "notes_on_the_results": {"notes": ["DFT reaches this structure both by itself and after a learned potential has taken the relaxation's first steps. No distortion of lower symmetry was looked for, except any that an order of spins or orbitals brings, so the crystal may be unstable against one.", "Its volume ends 5% smaller than in the measured structure from which it began. The calculation leaves out thermal and zero-point expansion.", "The strongest bonds, judged by their lengths, form layers, and the shortest contact between those is O–H at 2.27 Å. Between atoms other than H it is C–O at 3.10 Å.", "The relaxed crystal is itself among the listed phases, and the Materials Project or the COD lists a sample in its space group.", "No moments survive from a start with parallel spins.", "The band gap is direct, at the zone-boundary point k = (0.5, 0.5, 0.5). Here k is in the reciprocal axes of the conventional cell."]}, "run_times": {"relaxation_and_ground_state": ["The learned potential PET-MAD, first guess at the structure, which DFT may not use (68 atoms): 53 s on 4 vCPUs (AMD EPYC).", "r²SCAN+rVV10 single point, 2 runs (68 atoms, 12 k-points, spin-polarised): 26 to 29 s each on 16 vCPUs (AMD EPYC).", "r²SCAN+rVV10 relaxation, 4 runs (68 atoms): from 17 s (12 k-points, 3 steps) to 65 s (96 k-points, 2 steps) on 16 vCPUs, summing to 2.8 min.", "r²SCAN+rVV10 single point with band energies, 2 runs (68 atoms, 20 k-points): 27 s (bands at 10 k-points) and 40 s (bands at 30 k-points) on 16 vCPUs (AMD EPYC).", "Together these used 81 vCPU-minutes."]}}